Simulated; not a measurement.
{"formula": "SrTi(PO4)2", "space_group": "C2/m", "property": "surface energy and band edges", "of": {"face": "(1 0 0)", "termination": "O, with O at 0.62 Å beneath it as cut"}, "method": {"name": "r²SCAN on a slab, with HSE06 for the band edges that are marked so", "program": "dft", "known_error": "In our tests on ten faces, ionisation energies were on average 0.4 eV off in HSE06 and 0.8 in r²SCAN, and up to 1.1 and 1.7 too low (MgO), and seven faces' affinities 0.3 and 0.4 eV off on average, and up to 0.9 and 1.2; the surface energy is untested."}, "notes": ["The band edges are the crystal's own, and leave out the face's states in the gap.", "The cut isn't flat, but goes round some atoms.", "The cut breaks 5.2 Sr–O (2.61 Å) and 5.2 Ti–O (1.88 Å) bonds per nm², for the two new faces together.", "The slab is bare and stoichiometric. A learned potential (PET-OMat) chose its cut and starting positions, from which r²SCAN relaxed it, with its middle held. A reconstruction may have been missed.", "The remaining notes are on the crystal's structure and ground state.", "In a wide-gap oxide of Ti, V, Nb, Ta, Mo or W, the gap in r²SCAN is typically 0 to 15% below the measured edge of absorption, by our tests."], "values": {"surface_energy_J_per_m2": 0.99, "ionisation_energy_eV": 9.62, "electron_affinity_eV": 6.58, "ionisation_energy_hse06_eV": 10.58, "electron_affinity_hse06_eV": 6.22, "gap_at_face_eV": 1.67, "filled_surface_states_above_valence_top_eV": 1.37, "tensile_surface_stress_averaged_over_directions_N_per_m": 0.8, "outer_atoms_move_out_from_slab_middle_A": {"O": 0.3}}, "structure": {"cell": {"a": 8.115, "b": 5.209, "c": 7.36, "beta": 93.5}, "sites": [["Sr", "2a", 0, 0, 0], ["Ti", "2c", 0, 0, 0.5], ["P", "4i", 0.3653, 0, 0.7183], ["O", "4i", 0.228, 0, 0.5654], ["O", "4i", 0.3053, 0, 0.908], ["O", "8j", 0.0269, 0.2581, 0.308]], "relaxed_in": "r²SCAN", "starting_structure": "a calculated one from the Materials Project", "slab": {"atoms": 60, "thickness_A": 20.2, "surface_cell": {"a": 5.21, "b": 7.36, "gamma": 90.0}}}, "ground_state": {"method": "r²SCAN", "program": "dft", "energy_above_hull_meV_per_atom": 0, "magnetic_order": "none"}, "run_times": {"this_property": ["The learned potential PET-OMat, first guess at the structure, which DFT may not use (12 atoms): 10 s on 4 vCPUs (AMD EPYC).", "The learned potential PET-OMat, screening and relaxations of candidate slabs, 3 runs (at most 128 atoms): from 2.6 min (1 face) to 14 min (13 faces) on 16 vCPUs (AMD EPYC), summing to 21 min.", "r²SCAN relaxation in a fixed cell, 6 runs (cell with vacuum): from 18 s (36 atoms, 12 k-points, 9 steps) to 85 s (72 atoms, 8 k-points, 10 steps) on 16 vCPUs, summing to 3.8 min.", "r²SCAN single point, 6 runs (cell with vacuum): from 13 s (60 atoms, 12 k-points) to 35 s (48 atoms, 8 k-points) on 16 vCPUs, summing to 1.9 min.", "r²SCAN single point, 6 runs: from 6 s (12 atoms, 80 k-points) to 28 s (36 atoms, 12 k-points, cell with vacuum) on 4 vCPUs (AMD EPYC), summing to 86 s.", "r²SCAN single point with band energies, 3 runs (cell with vacuum): from 26 s (60 atoms, 12 k-points, bands at 22 k-points) to 52 s (72 atoms, 12 k-points, bands at 22 k-points) on 16 vCPUs, summing to 2.2 min.", "r²SCAN single point with band energies, 2 runs (12 atoms, bands at 1 k-point): 4 s (48 k-points) and 5 s (36 k-points) on 4 vCPUs (AMD EPYC).", "HSE06 single point with band energies (12 atoms, 36 k-points, bands at 3 k-points): 10 s on 16 vCPUs (Intel Xeon).", "HSE06 single point, 3 runs (6 k-points, cell with vacuum): from 28 s to 94 s (both of those: 48 atoms) on 16 vCPUs, summing to 3.3 min.", "Together these used 8.8 vCPU-hours.", "These runs were for 3 cuts of its faces together."]}}